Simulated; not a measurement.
{"material": "amorphous Al₇₅P₁₈Ge₇ oxide", "family": "silicate glasses and oxynitrides", "design": {"base": "Al", "second": "P", "second_percent": 18, "third": "Ge", "third_percent": 7, "fourth": null, "fourth_percent": 0, "nitrogen": 0}, "nominal_atomic_percent": {"Al": 27.62, "Ge": 2.58, "O": 63.17, "P": 6.63}, "method": "The learned potential PET-MAD-S 1.6 cooled 6 melts of about 99 atoms (starting temperature 3000 to 3500 K) at 65 to 77 K/ps, with its pressure corrected to DFT's, to 45% of their starting temperature, and then to 300 K in a few ps. r²SCAN+rVV10 then relaxed each glass's atoms and volume at 0 K. Springs kept the hot anions from pairing. So fast a quench leaves more disorder than a real glass has, and the composition may really crystallise or unmix. VASP then calculated the cells in r²SCAN+rVV10 at one k-point, without spin. A cell counts as relaxed if no force is over 0.15 eV/Å. A learned potential proposes how the ions follow a strain or a field, and directions in which it slides are pinned. That can leave one cell's modulus a fifth too high. The moduli are Voigt's averages, an upper bound. Neighbours are counted within 1.32 times the cation's usual distance to its three nearest anions, and their means are over the cations. The mean bond length averages each kind of bond's median. The formation energy is from the elements' crystals and molecules, whose runs had their own cutoff and k-meshes, with no correction. The electrons' responses are plain r²SCAN's. The spectrum is of independent electrons on a finer mesh, with the empty bands raised by HSE06's shift. Tauc's line is fitted where α is 30,000 to 200,000 per cm, and no gap is given where it ends well below the cells' lowest transitions. The index is at 633 nm, from ε∞ in a finite field, with that spectrum's dispersion.", "check_against_measurements": {"summary": "Against measurements on dense films and bulk glasses of oxides and oxynitrides, this method's mean error, and its root-mean-square error in a change, were: density 1% low and 5% (45 cases); Young's modulus 18% low and 21% (29 cases); index 1% high and 3% (34 cases); dielectric constant κ 3% low and 37% (76 cases); Tauc gap 13% low and 23% (31 cases, and 1 with no value). Over amorphous materials of all sorts, they were 1% high and 2% for 50 bond lengths, and 1% high and 13% for 53 coordination numbers. No formation energy or thermal conductivity was compared.", "properties": {"density": {"bar": "met", "least_change_taken_as_resolved": "12%"}, "Young's modulus": {"bar": "missed, with an error in a change of 21% (23% among films), against a bar of 11% and 64% for predicting no change", "least_change_taken_as_resolved": "26%"}, "refractive index": {"bar": "missed, with an error in a change of 4.1% among films, against a bar of 3.5% and 19% for predicting no change", "least_change_taken_as_resolved": "7%"}, "dielectric constant κ": {"bar": "missed, with an error in a change of 37% (45% among films), against a bar of 15% and 90% for predicting no change", "least_change_taken_as_resolved": "57%"}, "Tauc gap": {"bar": "missed, with an error in a change of 23%, against a bar of 9% and 39% for predicting no change", "least_change_taken_as_resolved": "26%"}, "mean bond length": {"bar": "missed, with an error in a change of 2.7% among films, against a bar of 2% and 22% for predicting no change", "least_change_taken_as_resolved": "4%"}, "mean coordination number": {"bar": "missed, with an error in a change of 13% (15% among films), against a bar of 10% and 69% for predicting no change", "least_change_taken_as_resolved": "17%"}}}, "density_g_per_cm3": {"mean": 3.15, "standard_error": 0.025, "cells": 6}, "youngs_modulus_gpa": {"mean": 125.652, "standard_error": 4.871, "cells": 6}, "refractive_index": {"mean": 1.638, "standard_error": 0.002, "cells": 4}, "static_dielectric_constant": {"mean": 7.262, "standard_error": 0.125, "cells": 4}, "tauc_gap_ev": {"mean": 5.416, "standard_error": 0.088, "cells": 4}, "mean_coordination": {"mean": 4.557, "standard_error": 0.052, "cells": 6}, "mean_bond_length_angstrom": {"mean": 1.77, "standard_error": 0.004, "cells": 6}, "formation_energy_ev_per_atom": {"mean": -2.94, "standard_error": 0.008, "cells": 6}, "reuss_lower_bound_on_youngs_modulus_gpa": 115.633, "neighbours": {"Al": {"O": {"number": 4.72, "median_distance_angstrom": 1.819}}, "Ge": {"O": {"number": 4.267, "median_distance_angstrom": 1.78}}, "O": {"Al": {"number": 2.059, "median_distance_angstrom": 1.819}, "Ge": {"number": 0.17, "median_distance_angstrom": 1.78}, "P": {"number": 0.426, "median_distance_angstrom": 1.527}}, "P": {"O": {"number": 4.0, "median_distance_angstrom": 1.527}}}, "spectrum": {"note": "Near and below the gap it includes the defect states that so fast a quench leaves.", "photon_energy_ev": [4.4, 4.9, 5.4, 5.9, 6.4, 6.9, 7.4, 7.9, 8.4], "epsilon_2": [0.0, 0.0, 0.005, 0.028, 0.089, 0.229, 0.395, 0.559, 0.648]}, "notes_on_the_results": {"remarks": ["HSE06's highest filled and lowest empty levels at Γ, which may be a defect's, lie 5.12, 5.66, 5.33, 5.58 eV apart in the cells. It puts the six levels on each side of the gap 1.24 eV further apart, on average, than r²SCAN does.", "Tauc's line is fitted to the cells' mean r²SCAN spectrum of independent electrons, raised by that much, where α is 30,000 to 200,000 cm⁻¹. α first reaches 10,000 cm⁻¹ at 6.25 eV and 100,000 cm⁻¹ at 7.75 eV.", "The cells' own indices are 1.642, 1.640, 1.635, 1.634, and those cells' mean density is 3.144 g/cm³."]}, "run_times": ["melt and quench on the learned potential PET-MAD-S 1.6 (with VASP's single points, to correct its pressure), 6 runs (98 to 101 atoms): 3,210 to 5,504 s each on 4 vCPUs (AMD EPYC, Intel Xeon).", "r²SCAN+rVV10 relaxation in VASP, 6 runs (98 to 101 atoms): 318 to 493 s each on 16 vCPUs (AMD EPYC, Intel Xeon).", "r²SCAN response to a field in VASP, 4 runs (98 to 100 atoms): 621 to 1,128 s each on 16 vCPUs (AMD EPYC, Intel Xeon).", "r²SCAN+rVV10 force constants in VASP, 4 runs (98 to 100 atoms): 742 to 1,140 s each on 16 vCPUs (AMD EPYC).", "r²SCAN+rVV10 elastic constants in VASP, 6 runs (98 to 101 atoms): 1,261 to 1,496 s each on 16 vCPUs (AMD EPYC).", "HSE06 levels in VASP, 4 runs (98 to 100 atoms): 121 to 165 s each on 16 vCPUs (AMD EPYC).", "r²SCAN optical spectrum in VASP, 4 runs (98 to 100 atoms): 412 to 562 s each on 16 vCPUs (AMD EPYC, Intel Xeon)."]}